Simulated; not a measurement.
{"formula": "Rh2O3", "space_group": "R-3c", "property": "the band gap as a Kohn–Sham gap plus an explicit derivative discontinuity", "method": {"name": "the GLLB-SC potential, starting from the crystal as relaxed in r²SCAN", "program": "GPAW 26.7.0", "run_in": "GLLB-SC", "in_general": "Kuisma and colleagues' potential (2010) models exact exchange, and jumps when an electron is added. It runs self-consistently on the ground state's structure, in any antiferromagnetic order, without spin–orbit coupling. Against measured gaps (Tran and Blaha's list, 2017), at measured cells, ours err by 0.35 eV without bias for 29 common s–p semiconductors. They average 0.8 eV too high for 19 wide-gap insulators, and 0.9 too low for four copper(I) compounds. GPAW gives the levels and the discontinuity, and our own scripts find the band edges. Any check in JDFTx uses pseudopotentials from an atomic solver of our own, since it can't read GPAW's files."}, "values": {"band_gap_in_GLLB-SC_in_eV": 1.37, "excess_of_the_least_direct_gap_over_the_band_gap_in_GLLB-SC_in_eV": 0.21}, "structure": {"cell": {"a": 5.139, "c": 13.879}, "sites": [["Rh", "12c", 0, 0, 0.151], ["O", "18e", 0.2998, 0, 0.25]], "relaxed_in": "r²SCAN", "starting_structure": "a calculated one from the Materials Project"}, "notes_on_the_results": {"notes": ["Band gap in GLLB-SC, by GPAW, on the structure that r²SCAN gave: 1.37 eV, indirect, from Γ to the zone-boundary point k = (0, 0.5, 1). The least direct gap is 1.58 eV, at a point near k = (0, 0.21, 0.24). Here k is in the reciprocal axes of the conventional cell.", "The Kohn–Sham levels lie 1.02 eV apart, and the derivative discontinuity raises the empty ones by 0.35 eV.", "Band gap in r²SCAN itself, by our DFT code in the ground state: 0.98 eV, indirect, from Γ to the zone-boundary point k = (0, 0.5, 1)."]}, "run_times": {"this_calculation": ["GPAW, GLLB-SC ground state and band-edge search (10 atoms, 6×6×6 k-mesh): 81 s on 16 vCPUs (AMD EPYC)."]}}